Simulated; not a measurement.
{"formula": "Fe5CoPt4", "space_group": "Pmmm", "property": "electric field gradients and quadrupole couplings", "method": {"name": "r²SCAN", "program": "dft", "known_error": "These runs use the DFT code's usual PAW data, as the ground state did."}, "notes": ["The gradients are for atoms at rest. Vzz is the tensor's principal value of largest size. A coupling is the size of eQVzz/h, for the isotope's tabulated quadrupole moment Q (Stone, IAEA, INDC(NDS)-0833, 2021). A site's number counts its element's sites in the structure's order.", "Spin–orbit coupling is left out, which can move the gradients at and beside Pt. In our tests it moved some heavy elements' by next to nothing, and Bi's in Bi₂Se₃ by over half.", "The gradients are those of the magnetic state, whose order, uneven filling of the orbitals or slight distortion can give a site a gradient or an asymmetry that the structure's symmetry forbids. Where it makes a site's atoms differ, the largest is given. An NQR line leaves out the hyperfine field of that order, which would split it.", "The remaining notes are on the crystal's structure and ground state.", "r²SCAN puts the magnetic metals Cr, Fe and Co too low in energy beside many of their compounds, so one that has been made can seem unstable, most of all where that element is among its competing phases.", "r²SCAN can give a metal moments that are too large, or that the real one lacks, and can choose the wrong order."], "caution": "Some of these results are doubtful; see the notes after them.", "structure": {"cell": {"a": 2.747, "b": 3.594, "c": 13.674}, "sites": [["Fe", "1a", 0, 0, 0], ["Fe", "2q", 0, 0, 0.2059], ["Fe", "2q", 0, 0, 0.4103], ["Co", "1h", 0.5, 0.5, 0.5], ["Pt", "2t", 0.5, 0.5, 0.1018], ["Pt", "2t", 0.5, 0.5, 0.3063]], "relaxed_in": "r²SCAN", "starting_structure": "a calculated one from the Alexandria database"}, "values": {"sites": {"Fe1": {"Vzz_1e21_V_per_m2": -2.74, "asymmetry": 0.29}, "Fe2": {"Vzz_1e21_V_per_m2": 2.08, "asymmetry": 0.92}, "Fe3": {"Vzz_1e21_V_per_m2": -3.33, "asymmetry": 0.1}, "Co": {"Vzz_1e21_V_per_m2": 4.66, "asymmetry": 0.73, "isotope": "59Co", "quadrupole_coupling_size_MHz": 47.3, "highest_NQR_line_MHz": 9.58}, "Pt1": {"Vzz_1e21_V_per_m2": 5.82, "asymmetry": 0.74, "Vzz_axis": "along b"}, "Pt2": {"Vzz_1e21_V_per_m2": 8.11, "asymmetry": 0.14, "Vzz_axis": "along b"}}}, "ground_state": {"method": "r²SCAN", "program": "dft", "energy_above_hull_meV_per_atom": 51, "magnetic_order": "ferromagnetic"}, "notes_on_the_results": {"notes": ["By Löwdin's projections in the DFT code, Pt1's d orbitals hold 9.07 electrons, and dxy + dx²−y² − (dxz + dyz)/2 − dz² is −0.06, with z along the axis of Vzz; Pt2's d orbitals hold 9.07 electrons, and dxy + dx²−y² − (dxz + dyz)/2 − dz² is −0.05, with z along the axis of Vzz. These counts move charge from anions to cations, so they compare only between sites with like neighbours, and to about 0.03 electron. A positive imbalance makes Vzz more positive, but uneven p orbitals, which aren't counted, often outweigh it.", "The gradient at Pt1 and Pt2 is what is left of large parts that cancel.", "At Fe1, Fe2, Fe3 and Co, a coarser mesh of k-points may change the gradient by up to a quarter, or by 0.04 × 10²¹ V/m² where it is small.", "We haven't compared a gradient at Pt1 and Pt2 with measurement, so the known error doesn't cover it.", "Where the asymmetry is near 1, Vzz's sign and axis say little."]}, "run_times": {"this_property": ["r²SCAN single point with electric field gradients (10 atoms, 3,040 k-points, spin-polarised): 3.3 min on 16 vCPUs (Intel Xeon).", "r²SCAN single point with electric field gradients on a coarser k-mesh as a check (10 atoms, 1,326 k-points, spin-polarised): 91 s on 16 vCPUs (Intel Xeon).", "r²SCAN single point (10 atoms, 630 k-points, spin-polarised): 1.7 min on 16 vCPUs (AMD EPYC).", "Together these used 1.7 vCPU-hours."]}}